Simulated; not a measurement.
{"formula": "Ba3MgW2O9", "space_group": "C2", "property": "Bader charges", "method": {"name": "r²SCAN+U (U = 3 eV on W), with Bader's analysis of the density", "program": "our DFT code", "known_error": "In our tests on over 100 crystals, our DFT code's and VASP's mean charges of an element differed by 0.01 e in the median, and by about 0.3 e at most, in perchlorates, where our DFT code's match a calculation with all the electrons."}, "notes": ["Sites are numbered by element in the order of the structure's list, and are given only where an element's atoms differ by 0.05 e or more.", "A Bader charge is not an oxidation state: in a salt it's usually smaller, and in an alloy it also counts how the atoms share the space.", "Our own script averages the atoms' charges, and gives any maximum of the density on a bond between two like atoms of a non-metal or metalloid to those atoms.", "The values leave out spin–orbit coupling.", "The remaining notes are on the crystal's structure and ground state.", "The gap in r²SCAN+U may be too narrow, but a U on Mo or W can also open a gap in a crystal that is really a metal.", "The magnetic orders were compared without spin–orbit coupling, which is strong on W, and can change which is lowest.", "r²SCAN+U can choose the wrong magnetic order, or give one to a crystal that really has none.", "A U can give moments to a compound with one d electron that really has none, as it does the metal SrVO₃, and VO₂, whose ions really pair.", "With a U, an order of the d orbitals can distort a crystal far more than it really does."], "caution": "The crystal's structure or ground state is in some doubt; see the notes after the results.", "structure": {"cell": {"a": 10.052, "b": 5.722, "c": 7.056, "beta": 90.91}, "sites": [["Ba", "2a", 0, 0, 0], ["Ba", "4c", 0.1667, 0.4935, 0.3391], ["Mg", "2b", 0, 0.9993, 0.5], ["W", "4c", 0.1658, 0.4955, 0.8272], ["O", "2a", 0, 0.4971, 0], ["O", "4c", 0.0864, 0.2503, 0.6745], ["O", "4c", 0.0872, 0.7345, 0.6806], ["O", "4c", 0.1725, 0.9902, 0.3271], ["O", "4c", 0.2472, 0.2667, 0.0014]], "relaxed_in": "r²SCAN+U (U = 3 eV on W)", "starting_structure": "a calculated one from the Alexandria database"}, "values": {"mean_charges_e": {"Ba": 1.58, "Mg": 1.77, "W": 2.8, "O": -1.35}, "charges_of_unlike_sites_e": {"O1": -1.35, "O2": -1.36, "O3": -1.33, "O4": -1.38, "O5": -1.33}, "mean_basin_volumes_Å3": {"Ba": 21.1, "Mg": 4.7, "W": 9.6, "O": 12.8}}, "ground_state": {"method": "r²SCAN+U", "program": "our DFT code", "energy_above_hull_meV_per_atom": 43, "magnetic_order": "antiferromagnetic"}, "notes_on_the_results": {"notes": ["The remaining notes are on the crystal's structure and ground state.", "The crystal's relaxation began in space group P-3m1 with 15 atoms in the primitive cell, and didn't keep that symmetry.", "The lowest calculated mixture of competing phases rests on the fitted energy of W, with which that metal's compounds are usually off by 0.1 eV for each of its atoms, and seldom by over 0.3. Alloys and other metal-rich compounds of W are left out in r²SCAN+U, and one of them might lower the mixture."]}, "run_times": {"this_property": ["Our DFT code, r²SCAN+U single point with Bader charges (30 atoms, 120 k-points, spin-polarised): 2.6 min on 16 vCPUs (AMD EPYC)."]}}